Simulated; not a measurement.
{"formula": "Rb2S5", "space_group": "P2_12_12_1", "property": "refractive index and optical absorption", "method": {"name": "r²SCAN+rVV10 by independent particles, moved to HSE06's gap, without excitons, local fields, phonons or spin–orbit coupling", "program": "dft", "known_error": "In our tests on 54 crystals with direct gaps over 1.2 eV, it missed the refractive index measured below the gap by 3% on average, while Abbe numbers were about a quarter too high, and absorption near the edge was often only half the measured."}, "notes": ["Local fields, which are strong in a molecule or a molecular ion, would lower the index most along its bonds, and can halve the birefringence.", "The onsets share the error of HSE06's gap. In our tests on 150 semiconductors to which it gave 1 to 4 eV, HSE06 missed the measured gap by 0.3 eV on average, and was up to about 1 eV too narrow in ionic ones.", "Coordinates of k are in the reciprocal axes of the conventional cell.", "The remaining notes are on the crystal's structure and ground state.", "The gap in r²SCAN+rVV10 is typically 20 to 30% too narrow, by our tests."], "caution": "The crystal's structure or ground state is in some doubt; see the notes after the results.", "values": {"refractive_index_at_long_wavelengths": 2.08, "electronic_permittivity": 4.32, "refractive_index_at_589_nm": 2.2, "refractive_index_at_589_nm_by_polarisation": {"along a": 2.29, "along b": 2.16, "along c": 2.16}, "birefringence_at_long_wavelengths": 0.102, "birefringence_at_589_nm": 0.128, "abbe_number": 8.8, "onset_of_direct_absorption_at_1_per_μm_eV": 2.82, "onset_above_band_gap_eV": 0.09, "onset_of_direct_absorption_at_10_per_μm_eV": 3.13, "direct_absorption_at_589_nm_per_μm": 0, "efficiency_of_an_ideal_solar_cell_0.5_μm_thick_by_direct_absorption_percent": 6.6}, "structure": {"cell": {"a": 6.551, "b": 6.833, "c": 17.374}, "sites": [["Rb", "4a", 0.0783, 0.2532, 0.1607], ["Rb", "4a", 0.1108, 0.4192, 0.5152], ["S", "4a", 0.05, 0.7567, 0.1574], ["S", "4a", 0.0585, 0.6121, 0.8042], ["S", "4a", 0.0711, 0.3705, 0.8771], ["S", "4a", 0.088, 0.9212, 0.5233], ["S", "4a", 0.25, 0.8285, 0.8486]], "relaxed_in": "r²SCAN+rVV10", "starting_structure": "a measured one from the Crystallography Open Database"}, "ground_state": {"method": "r²SCAN+rVV10", "program": "dft", "energy_above_hull_meV_per_atom": 0, "magnetic_order": "none"}, "notes_on_the_results": {"notes": ["Every transition is moved up by 0.78 eV, which makes the least direct gap 2.80 eV, as in HSE06. The band gap in HSE06 is 2.73 eV, and without phonons nothing is absorbed between the two.", "The transition across r²SCAN+rVV10's least direct gap, at a point near k = (0.08, 0, 0), is weak: its Kane energy 2|p|²/m is 0.09 eV, as a mean over polarisations (0.27 along a, 0.00 along b and 0.00 along c). The first transition at that point whose mean Kane energy is 1 eV or more lies 2.30 eV higher.", "The polarisations' onsets lie close together: their spread, from where one reaches 1 per μm to where all do, is 0.06 eV.", "Up to 10 eV, the mean ε₂, smoothed, has peaks of 2.4 at 3.4 eV, 2.9 at 5.1 eV, 5.2 at 8.2 eV and 7.4 at 9.2 eV.", "Sunlight (AM1.5G) offers 3.7 mA/cm² above the band gap of 2.73 eV, of which a film 500 nm thick on a mirror, with no reflection at its front, absorbs 3.0 by direct transitions. With only the radiative loss of a perfect absorber with that gap, a film's efficiency would be 6.6%.", "The remaining notes are on the crystal's structure and ground state.", "Learned potentials relaxed some other structures of this formula and put them higher, and DFT didn't calculate them, so one may still be lower."]}, "run_times": {"this_property": ["HSE06 single point with band energies (28 atoms, 18 k-points, bands at 9 k-points): 65 s on 32 vCPUs (AMD EPYC).", "r²SCAN+rVV10 single point with independent-particle optics, 2 runs (28 atoms, 24 k-points): 35 s (1 k-point for the optics, 51 empty bands) and 4.4 min (138 empty bands) on 16 vCPUs (AMD EPYC).", "Together these used 1.9 vCPU-hours."]}}